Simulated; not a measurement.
{"series": "Knocking Cl, kicked with any ligands of its own, off bare amorphous HfO₂, along the normal, after a modification (added HCl)", "what_changes": "the coverage, and with it the site", "about": "These values are gathered from the members' own records, and the series may have further members that aren't given here. A pair of members is compared in the methods that have both. The methods disagree on it if two put it in opposite orders, each by more than any stated margin, and it's otherwise too close to tell if one is within that margin. Signs are counted likewise. A percentage is null where the mean size is within the margin. Agreement between methods doesn't show that they're right.", "quantities": [{"quantity": "the least kick that takes it off, in eV", "methods_and_checks": ["Molecular dynamics in r²SCAN in VASP, on few k-points, with each threshold found to within 3%. Where surfaces are compared, each has one site, chosen for its few bonds to the host, and beside a foreign atom if any is. It needn't be the easiest site. A group's atoms all get the same velocity, and the threshold for a recoil of just one of them could be quite different. A sample was searched again in other functionals. Three thresholds in r²SCAN were checked against electron-beam damage. A threshold's largest part is the energy to free an atom, which was checked by 24 elements' cohesive energies, without zero-point or spin–orbit terms. In r²SCAN those are a mean of 0.36 eV (6%) off, and the differences between elements 0.51 eV (25%), of which 94% have the right sign. The three thresholds meet the marks that were set beforehand, and those differences miss theirs, of 20%. Neither check has a surface of this sort, so it's unchecked."], "members": [{"member": "1 in the cell, or 0.8 per nm²: Cl from atom 93, with 1 bond to Hf", "note": "Its own record lists doubts.", "r²SCAN": 6.07}, {"member": "12 in the cell, or 10.0 per nm²: HCl from atom 113, with 0 bonds to the rest", "note": "Its own record lists doubts.", "r²SCAN": 0.39}]}, {"quantity": "the frozen removal energy, in eV", "methods_and_checks": ["In VASP, on few k-points. The energy to take the kicked atoms far away with every atom frozen, theirs and the slab's, as single points on the r²SCAN structure. The slab and the free atoms are each neutral, and each the lowest that a few starting spins led to. The other methods start from r²SCAN's electronic states, and only rVV10 has long-range dispersion. Nothing relaxes, so it's more than a desorption energy. It can't be measured."], "members": [{"member": "1 in the cell, or 0.8 per nm²: Cl from atom 93, with 1 bond to Hf", "note": "Its own record lists doubts.", "r²SCAN": 5.5, "r²SCAN+rVV10": 5.59, "PBEsol": 5.64, "RPBE": 5.15, "HSE06": 5.42}, {"member": "12 in the cell, or 10.0 per nm²: HCl from atom 113, with 0 bonds to the rest", "note": "Its own record lists doubts.", "r²SCAN": 0.39, "r²SCAN+rVV10": 0.53, "PBEsol": 0.38, "RPBE": 0.1, "HSE06": 0.28}], "agreement": {"margin": 0.1, "all methods": {"on_each_member's_sign": {"agree": 1, "disagree": 0, "too_close_to_tell": 1}, "on_each_pair's_order": {"agree": 1, "disagree": 0}}, "r²SCAN+rVV10 against r²SCAN": {"on_each_member's_sign": {"agree": 2, "disagree": 0}, "on_each_pair's_order": {"agree": 1, "disagree": 0}, "mean_difference": 0.115, "mean_absolute_difference_as_percent_of_the_mean_size": 3.9, "mean_absolute_difference_in_changes_between_members_as_percent_of_their_mean_size": 1.0}, "PBEsol against r²SCAN": {"on_each_member's_sign": {"agree": 2, "disagree": 0}, "on_each_pair's_order": {"agree": 1, "disagree": 0}, "mean_difference": 0.065, "mean_absolute_difference_as_percent_of_the_mean_size": 2.5, "mean_absolute_difference_in_changes_between_members_as_percent_of_their_mean_size": 2.9}, "RPBE against r²SCAN": {"on_each_member's_sign": {"agree": 1, "disagree": 0, "too_close_to_tell": 1}, "on_each_pair's_order": {"agree": 1, "disagree": 0}, "mean_difference": -0.32, "mean_absolute_difference_as_percent_of_the_mean_size": 10.9, "mean_absolute_difference_in_changes_between_members_as_percent_of_their_mean_size": 1.2}, "HSE06 against r²SCAN": {"on_each_member's_sign": {"agree": 2, "disagree": 0}, "on_each_pair's_order": {"agree": 1, "disagree": 0}, "mean_difference": -0.095, "mean_absolute_difference_as_percent_of_the_mean_size": 3.2, "mean_absolute_difference_in_changes_between_members_as_percent_of_their_mean_size": 0.6}}}]}